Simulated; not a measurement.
{"formula": "VCo6Ga5", "space_group": "Cmmm", "property": "Bader charges", "method": {"name": "r²SCAN, with Bader's analysis of the density", "program": "our DFT code", "known_error": "In our tests on over 100 crystals, our DFT code's and VASP's mean charges of an element differed by 0.01 e in the median, and by about 0.3 e at most, in perchlorates, where our DFT code's match a calculation with all the electrons."}, "notes": ["Sites are numbered by element in the order of the structure's list, and are given only where an element's atoms differ by 0.05 e or more.", "A Bader charge is not an oxidation state: in a salt it's usually smaller, and in an alloy it also counts how the atoms share the space.", "Our own script averages the atoms' charges, and gives any maximum of the density on a bond between two like atoms of a non-metal or metalloid to those atoms.", "Electrons between the atoms, as in an electride, count as an atom's unless the density has a maximum there.", "The remaining notes are on the crystal's structure and ground state.", "r²SCAN puts the magnetic metals Cr, Fe and Co too low in energy beside many of their compounds, so one that has been made can seem unstable, most of all where that element is among its competing phases.", "r²SCAN can give a metal moments that are too large, or that the real one lacks, and can choose the wrong order."], "caution": "The crystal's structure or ground state is in some doubt; see the notes after the results.", "structure": {"cell": {"a": 4.029, "b": 12.066, "c": 5.79}, "sites": [["V", "2a", 0, 0, 0], ["Co", "4l", 0, 0.5, 0.2462], ["Co", "8n", 0, 0.1652, 0.2477], ["Ga", "2d", 0, 0, 0.5], ["Ga", "4i", 0, 0.3351, 0], ["Ga", "4j", 0, 0.3332, 0.5]], "relaxed_in": "r²SCAN", "starting_structure": "a calculated one from the Alexandria database"}, "values": {"mean_charges_e": {"V": 1.06, "Co": -0.39, "Ga": 0.26}, "charges_of_unlike_sites_e": {"Ga1": 0.21, "Ga2": 0.25, "Ga3": 0.29}, "mean_basin_volumes_Å3": {"V": 9.4, "Co": 12.1, "Ga": 11.7}}, "ground_state": {"method": "r²SCAN", "program": "our DFT code", "energy_above_hull_meV_per_atom": 10, "magnetic_order": "antiferromagnetic"}, "notes_on_the_results": {"notes": ["The remaining notes are on the crystal's structure and ground state.", "In its magnetic order, a distortion strains the crystal by up to 1.8%, which is averaged out in the structure that is given."]}, "run_times": {"this_property": ["Our DFT code, r²SCAN single point with Bader charges (24 atoms, 288 k-points, spin-polarised): 1.7 min on 16 vCPUs (AMD EPYC)."]}}